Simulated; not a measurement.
{"formula": "Ca5Zn4Al", "space_group": "P4/mmm", "property": "optical response and colour of a metal", "method": {"name": "r²SCAN", "program": "dft", "known_error": "In our tests on 21 metals, its reflectance near 633 nm missed the measured one by 4 percentage points in the median, but by 19 to 28 in copper, TiN and AuAl₂, and in an earlier test by 38 in VN."}, "notes": ["The spectrum is that of independent particles, without local fields or spin–orbit coupling. The free electrons' damping isn't calculated, but taken as 0.1 eV. The transitions between bands are smeared by 0.1 eV, and their lifetimes, which would smooth peaks and dips, are left out.", "A reflectance is a flat surface's at normal incidence, and the colour is that of its mirror reflection in daylight. They and ε are means over polarisations. The film is free-standing and has that mean ε, and the sunlight is AM1.5G. The sphere is far smaller than the wavelength, and a value for a range is a mean over photon energy. The dip is the lowest clear local minimum from 390 to 750 nm, and its place is only rough.", "The lowest plasmon is taken as the first energy at which ε₁ rises through zero with an ε₂ under 2, or under 5 if that zero is sharp. The strongest peak of energy loss can lie far higher. Over 8 eV ε₁ often grazes zero, so the plasmon can be many eV wide, and another zero could have counted. Its energy hasn't been tested against measurement."], "values": {"unscreened_plasma_energy_of_free_electrons_eV": 5.72, "least_unscreened_plasma_energy_over_polarisations_eV": 5.34, "polarisation_of_plasmon_and_onset": "none, as they are those of the mean ε", "lowest_plasmon_eV": 11.61, "interband_onset_eV": null, "reflectance_percent": {"450 nm": 59, "550 nm": 53, "633 nm": 48, "650 nm": 48}, "permittivity_at_633_nm": {"ε1": -2.1, "ε2": 10}, "dip_in_reflectance": {"wavelength_nm": 650, "reflectance_percent": 48}, "interband_ε2": {"0.5 eV": 42, "0.75 eV": 17, "1 eV": 8.2, "1.25 eV": 5.7, "1.5 eV": 5.1, "2 eV": 11, "3 eV": 6.0, "5 eV": 4.0}, "plasmonic_quality_−ε1/ε2_at_633_nm": 0.2, "colour_CIELAB": {"L*": 78, "a*": -2, "b*": -6, "C*": 6}, "sunlight_absorbed_by_an_opaque_piece_percent": 32, "daylight_through_a_10_nm_film_percent": 35, "width_of_hyperbolic_range_eV": 0.0, "absorption_of_a_small_sphere_in_water_um2_per_um3": {"400 to 700 nm": 28, "700 to 1350 nm": 8.3}, "mean_interband_ε2_from_800_to_2500_nm": 12}, "structure": {"cell": {"a": 3.654, "c": 18.46}, "sites": [["Ca", "1a", 0, 0, 0], ["Ca", "2g", 0, 0, 0.1991], ["Ca", "2g", 0, 0, 0.3965], ["Zn", "2h", 0.5, 0.5, 0.0977], ["Zn", "2h", 0.5, 0.5, 0.2993], ["Al", "1d", 0.5, 0.5, 0.5]], "relaxed_in": "r²SCAN", "starting_structure": "a calculated one from the Alexandria database"}, "ground_state": {"method": "r²SCAN", "program": "dft", "energy_above_hull_meV_per_atom": 41, "magnetic_order": "none"}, "notes_on_the_results": {"notes": ["The free electrons' plasma energy is 5.72 eV (5.9 across c and 5.3 along c). With the transitions between bands, the lowest plasmon lies at 11.61 eV, where the mean ε₁ rises through zero and ε₂, with the free electrons' part, is 0.23.", "Up to 8 eV, the mean ε₂ of the transitions between bands has local peaks of 12 at 2.2 eV and 2.8 at 7.5 eV. It is already over 1 at 0.3 eV, the lowest energy that is looked at, so no onset is given. A clear window, in which it stays under 1 just above the plasmon, is looked for only where the plasmon lies under 5 eV.", "At 633 nm, depending on the polarisation, it reflects 49% across c and 46% along c, a contrast of 3 points.", "Between 0.5 and 5 eV, a small sphere of it in water absorbs with its most prominent peak at 1.77 eV, where its cross-section for each volume is 24 μm² per μm³ and ε is −3.6 + 7.8i for the polarisation that absorbs most. By 5 eV that cross-section has risen further, to 135. The sphere's plasmon needs ε₁ near −3.5 and a small ε₂."]}, "run_times": {"this_property": ["r²SCAN single point with independent-particle optics (10 atoms, 288 k-points, 150 bands, k·p interpolation between the k-points): 85 s on 4 vCPUs (AMD EPYC)."]}}